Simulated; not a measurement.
{"what": "The passage of one Cs atom through monolayer 1H-MoS₂ with three empty S columns about one ring.", "series": ["Metals through monolayer 1H-MoS₂ with three empty S columns about one ring (the metal changes)", "Cs through openings in monolayer 1H-MoS₂ (the opening changes)"], "method": "Plane-wave PAW DFT in our DFT code, with a smooth cutoff about 450 eV, Gaussian smearing of 0.01 eV, a dipole correction and a search for lower electronic states at each minimum and top. Structures, and every value that names no other method, are from r²SCAN+rVV10 on Γ alone, at its own lattice constant. The values of HSE06+rVV10, rev-vdW-DF2, RPBE are single points at those structures, and not their own minima or saddles. HSE06's rVV10 has our DFT code's own fitted damping. RPBE has no dispersion. Each value under energies includes the change that r²SCAN+rVV10 gave on a Γ-centred 3×3 k-mesh. The periodic cell is neutral, with one guest, and the sheet free-standing, with no substrate, metal film or field. Energies are static, with no zero-point or thermal terms, and with collinear spin and no spin–orbit coupling.", "search": "The learned potential PET-MAD-S 1.6 proposed the structures: it dropped the atom on up to ten spots of each face (or of one, where they're alike) and put it at 16 random places in the sheet, all within 2.4 Å of the defect's middle, and relaxed 12 ways through, of which 2 had their minima relaxed in DFT. The minima and tops given here were then relaxed in r²SCAN+rVV10, with every atom free and the cell fixed, the tops by a climbing elastic band. The atom was also dropped into the widest channel in r²SCAN+rVV10 itself. The path is the lowest over all those hops, which may be joined through copies by symmetry. Hops that looked far lower than the highest weren't climbed. No path was tried on which the atom stays behind in place of one of the sheet's, so a lower route may exist. The landings and the path were chosen on the coarser k-mesh. In choosing the deepest minimum, one more within 0.15 eV of the lowest was also compared on the finer one.", "lab_check": "The barriers are unchecked, as we found no measured one for a metal's passage through a known opening. Against related measurements, mostly on supported sheets or bulk crystals, r²SCAN+rVV10 missed two of our marks. Taking a top under the free atom's energy plus 0.3 eV as passable, it gave 4 of 5 reported outcomes (3 of them inferred with DFT's help), but not the only one that was blocked, Au at bilayer silica. For K on graphene it gave a binding 46% (0.46 eV) stronger, and a height just over 7% lower, than those on graphite, against marks of 25% and 7%. It met our marks on 6 bond lengths in graphene's holes (1.2% off on average; 4 are EXAFS fits of N-doped carbon powders) and on adatoms' sites and magnetism (5 of 6 right, but not Co's site).", "known_errors": "The search can miss a lower path or minimum. A second one, with other random starts and twice the effort, moved 5 of 58 random cases' barriers by over 0.1 eV: one down by 0.4 eV (53%), and four up by 8 to 14%. Another learned potential led DFT to a barrier over 0.1 eV lower in 2 of 27 (by 4 to 5%), and to such a deeper minimum in 1 of 28 (by 7% of its binding). Cells about twice as large moved 10 barriers by 0.05 eV on average (1.5% of their mean, but 45% of the smallest), and their binding energies by up to 7%, though the cases that depend most on the k-mesh weren't among them. In 4 cases VASP, on the same structures, differed by up to 0.02 eV in the barrier (at most 8%) and up to 0.13 eV in the binding energy (29% of that one).", "definitions": "A minimum counts if the guest has pulled none of the sheet's atoms from its place and lies within 3.2 Å of the defect's axis, or else only where no other was found. A landing is the lowest such one that an atom dropped from that side relaxed into, which can lie within the sheet, or at which the proposed paths stopped at over 2.1 Å from the middle on that side, if the way from there has the same top. A barrier is the path's top over that landing, so it leaves out the energy to get away again afterwards. The binding energy is the free atom's and the empty sheet's, less that of the deepest minimum that counts, which needn't lie on the path. A height is over the sheet's middle plane, as that lies about the atom. The solid metal is bcc Cs.", "empty_sheet": {"cell": "Mo27S48", "unstrained_lattice_constant_A": 3.172, "faces_are_alike": true, "widest_straight_channel_radius_to_the_nuclei_A": 1.84, "cell_moment_muB": {"r²SCAN+rVV10": 2.0, "HSE06+rVV10": 2.0, "rev-vdW-DF2": 0.0, "RPBE": 2.0}, "highest_filled_and_lowest_empty_level_from_the_upper_vacuum_eV": {"r²SCAN+rVV10": [-5.76, -5.4], "HSE06+rVV10": [-6.04, -5.14]}, "about": "This is the lowest form that was found from starts near the plain cut. One whose atoms have hopped to other sites could be lower.", "largest_move_as_the_opening_relaxed_A": 0.34}, "free_atom_moment_muB": {"r²SCAN+rVV10": 1.0, "HSE06+rVV10": 1.0, "rev-vdW-DF2": 1.0, "RPBE": 1.0}, "energies": {"barrier_from_above_eV": {"r²SCAN+rVV10": 6.09, "HSE06+rVV10": 5.2, "rev-vdW-DF2": 6.13, "RPBE": 6.92}, "binding_energy_eV": {"r²SCAN+rVV10": 3.66, "HSE06+rVV10": 3.54, "rev-vdW-DF2": 3.49, "RPBE": 3.02}, "top_over_the_free_atom_eV": {"r²SCAN+rVV10": 2.42, "HSE06+rVV10": 1.66, "rev-vdW-DF2": 2.65, "RPBE": 3.9}, "deepest_minimum_over_the_solid_metal_eV": {"r²SCAN+rVV10": -2.89}, "top_over_the_solid_metal_eV": {"r²SCAN+rVV10": 3.2}, "deepest_minimum_over_an_adatom_on_the_perfect_sheet_eV": {"r²SCAN+rVV10": -1.49, "HSE06+rVV10": -1.36, "rev-vdW-DF2": -1.64, "RPBE": -1.63}, "top_over_an_adatom_on_the_perfect_sheet_eV": {"r²SCAN+rVV10": 4.6, "HSE06+rVV10": 3.84, "rev-vdW-DF2": 4.49, "RPBE": 5.28}}, "agreement": {"barrier_from_above": "The 4 functionals span 1.72 eV (28% of r²SCAN+rVV10's value), and agree on the sign.", "binding_energy": "The 4 functionals span 0.64 eV (17% of r²SCAN+rVV10's value), and agree on the sign.", "top_over_the_free_atom": "The 4 functionals span 2.24 eV (93% of r²SCAN+rVV10's value), and agree on the sign."}, "rates": {"about": "log₁₀ of the passages a second of an atom at the upper landing, by Arrhenius's law with an assumed, and not calculated, attempt frequency of 10¹³ per second. It leaves out getting away on the far side, and the atom's leaving by easier ways.", "at_100_C": {"r²SCAN+rVV10": -69.3, "HSE06+rVV10": -57.2, "rev-vdW-DF2": -69.8, "RPBE": -80.5, "spread_in_decades": 23.2}, "at_400_C": {"r²SCAN+rVV10": -32.6, "HSE06+rVV10": -25.9, "rev-vdW-DF2": -32.9, "RPBE": -38.8, "spread_in_decades": 12.9}}, "landing_from_above": {"height_A": 3.73, "nearest_neighbours_A": {"S": [3.64, 3.64, 3.65, 3.65], "Mo": [4.02, 4.21, 4.21]}, "guest_hirshfeld_moment_muB": 0.0, "guest_bader_charge_e": 0.88, "largest_move_of_a_sheet_atom_A": 0.09, "cell_moment_muB": {"r²SCAN+rVV10": 1.0, "HSE06+rVV10": 1.0, "rev-vdW-DF2": 1.0, "RPBE": 1.0}, "highest_filled_and_lowest_empty_level_from_the_upper_vacuum_eV": {"r²SCAN+rVV10": [-4.82, -4.28], "HSE06+rVV10": [-5.1, -4.14]}}, "top_of_the_path": {"height_A": 0.0, "nearest_neighbours_A": {"Mo": [2.5, 2.6, 2.6, 3.46, 3.6, 3.6], "S": [3.44, 3.44, 3.44, 3.44]}, "guest_hirshfeld_moment_muB": 0.05, "guest_bader_charge_e": 0.38, "sheet_bonds_opened": ["Mo–Mo from 2.81 to 4.12 Å", "Mo–Mo from 2.84 to 4.58 Å"], "largest_move_of_a_sheet_atom_A": 1.11, "cell_moment_muB": {"r²SCAN+rVV10": 1.0, "HSE06+rVV10": 1.0, "rev-vdW-DF2": 1.0, "RPBE": 1.0}, "highest_filled_and_lowest_empty_level_from_the_upper_vacuum_eV": {"r²SCAN+rVV10": [-5.85, -5.44], "HSE06+rVV10": [-6.19, -5.36]}, "energy_of_bending_the_sheet_alone_eV": 2.91}, "path": {"about": "From above to below, in r²SCAN+rVV10, without the finer mesh. Energies count from the landing from above, and the images' include the smearing's entropy.", "steps": [{"minimum_eV": 0.0, "height_A": 3.73, "nearest_neighbours_A": {"S": [3.64, 3.64, 3.65, 3.65], "Mo": [4.02, 4.21, 4.21]}}, {"hop": "not climbed, as it looked far lower than the highest"}, {"minimum_eV": 0.03, "height_A": 3.61, "nearest_neighbours_A": {"S": [3.87, 3.88, 3.88], "Mo": [3.98, 3.98, 3.99]}}, {"hop": "climbed", "top_eV": 5.95, "images_height_A": [3.61, 3.76, 3.45, 1.75, 0.0, -1.79, -3.42, -3.76, -3.61], "images_eV": [0.03, 0.02, 0.18, 2.98, 5.95, 2.91, 0.2, 0.02, 0.03], "images_cell_moment_muB": [1.0, 1.0, 1.0, 1.0, 1.0, 1.0, 1.0, 1.0, 1.0]}, {"minimum_eV": 0.03, "height_A": -3.61, "nearest_neighbours_A": {"S": [3.87, 3.88, 3.88], "Mo": [3.98, 3.98, 3.99]}}, {"hop": "not climbed, as it looked far lower than the highest"}, {"minimum_eV": 0.0, "height_A": -3.73, "nearest_neighbours_A": {"S": [3.64, 3.64, 3.65, 3.65], "Mo": [4.02, 4.21, 4.21]}}], "crosses_this_far_from_the_axis_A": 1.7, "higher_paths_tops_eV": [6.34]}, "structures": {"about": "Cartesian positions in Å, from r²SCAN+rVV10, of the guest and of 24 of the sheet's atoms about its way.", "cell": [[14.276, 8.242, 0.0], [-14.276, 8.242, 0.0], [0.0, 0.0, 17.0]], "empty": ["Mo 3.05 1.74 0.00", "S -3.13 3.54 1.55", "S -3.13 3.54 -1.55", "Mo 0.00 1.65 0.00", "Mo -1.56 4.42 0.00", "S 0.00 3.32 1.59", "S 0.00 3.32 -1.59", "Mo 1.56 4.42 0.00", "S 3.13 3.54 1.55", "S 3.13 3.54 -1.55", "Mo -3.07 -3.56 0.00", "S -1.51 -4.49 1.54", "S -1.51 -4.49 -1.54", "Mo 0.00 -3.51 0.00", "Mo -1.57 -0.68 0.00", "Mo 1.57 -0.68 0.00", "S 2.95 -1.66 1.58", "S 2.95 -1.66 -1.58", "Mo -4.66 -0.88 0.00", "S -2.95 -1.66 1.58", "S -2.95 -1.66 -1.58", "S -4.67 0.93 1.55", "S -4.67 0.93 -1.55", "Mo -3.05 1.74 0.00"], "landing_from_above": ["Cs 0.00 -1.93 3.71", "Mo 3.04 1.72 0.00", "S -3.12 3.53 1.55", "S -3.12 3.53 -1.54", "Mo 0.00 1.57 0.00", "Mo -1.55 4.40 0.00", "S 0.00 3.28 1.59", "S 0.00 3.28 -1.59", "Mo 1.55 4.40 0.00", "S 3.12 3.53 1.55", "S 3.12 3.53 -1.54", "Mo -3.08 -3.55 -0.01", "S -1.50 -4.44 1.53", "S -1.51 -4.45 -1.55", "Mo 0.00 -3.42 -0.03", "Mo -1.52 -0.73 -0.02", "Mo 1.51 -0.73 -0.02", "S 2.93 -1.65 1.57", "S 2.95 -1.66 -1.59", "Mo -4.66 -0.88 0.00", "S -2.93 -1.65 1.57", "S -2.95 -1.66 -1.59", "S -4.66 0.93 1.55", "S -4.66 0.93 -1.54", "Mo -3.04 1.72 0.00"], "top_of_the_path": ["Cs -1.49 0.86 0.00", "Mo 3.26 1.93 0.00", "S -3.24 3.79 1.62", "S -3.24 3.79 -1.62", "Mo 0.91 1.85 0.00", "Mo -1.60 4.47 0.00", "S 0.14 3.45 1.58", "S 0.14 3.45 -1.58", "Mo 1.67 4.59 0.00", "S 3.26 3.71 1.58", "S 3.26 3.71 -1.58", "Mo -3.14 -3.74 0.00", "S -1.59 -4.68 1.58", "S -1.59 -4.68 -1.58", "Mo -0.05 -3.79 0.00", "Mo -1.15 -1.71 0.00", "Mo 1.50 -0.86 0.00", "S 2.95 -1.70 1.57", "S 2.95 -1.70 -1.57", "Mo -4.67 -0.84 0.00", "S -2.92 -1.84 1.58", "S -2.92 -1.84 -1.58", "S -4.90 0.91 1.62", "S -4.90 0.91 -1.62", "Mo -3.66 2.11 0.00"]}, "run_times": ["relaxation with r²SCAN+rVV10 in our DFT code (3 atoms): 6 s on 8 vCPUs (AMD EPYC).", "starting structures, relaxed by the learned potential PET-MAD-S 1.6 (75 atoms): 55 s on 4 vCPUs (AMD EPYC).", "r²SCAN+rVV10 relaxations in our DFT code, with searches for lower electronic states, 21 runs (75 to 76 atoms): 333 to 1,198 s each on 16 vCPUs (AMD EPYC, AMD EPYC 9755, Intel Xeon).", "a search for resting places and paths, by the learned potential PET-MAD-S 1.6 (76 atoms): 995 s on 8 vCPUs (Intel Xeon).", "r²SCAN+rVV10 climbing elastic band in our DFT code, with a search for lower electronic states at its top, 2 runs (76 atoms): 2,454 to 3,737 s each on 16 vCPUs (AMD EPYC, Intel Xeon).", "single points in our DFT code, with searches for lower electronic states, by r²SCAN+rVV10, rev-vdW-DF2, RPBE, 5 runs (1 to 76 atoms): 65 to 1,309 s each on 16 vCPUs (AMD EPYC, AMD EPYC 9755).", "HSE06+rVV10 single point in our DFT code, started from r²SCAN+rVV10's, with searches for lower electronic states, 2 runs (76 atoms): 64 to 80 s each on one H100.", "single points in our DFT code, with searches for lower electronic states, by r²SCAN+rVV10 (75 atoms): 657 s on 16 vCPUs (AMD EPYC 9755).", "HSE06+rVV10 single point in our DFT code, started from r²SCAN+rVV10's, with searches for lower electronic states, 2 runs (1 to 75 atoms): 26 to 61 s each on one H200.", "r²SCAN+rVV10 relaxation of the solid metal in our DFT code (1 atoms): 25 s on 8 vCPUs (Intel Xeon)."]}